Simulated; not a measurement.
{"formula": "Fe2AlSi", "space_group": "Fm-3m", "property": "magnetic moments under pressure", "method": {"name": "r²SCAN, from cells of slightly less and more volume with the shape and atoms relaxed, at 0 K", "program": "dft", "known_error": "In our tests of r²SCAN on three strongly magnetic metals, the net moment's fall with pressure was within 12% of the measured one in two of them, but three times too small in YFe₂, and in 29 crystals whose d ln m/d ln V was 1 or more, another meta-GGA found no magnetic order in half, and typically differed by a factor of two in the rest."}, "notes": ["The remaining notes are on the crystal's structure and ground state.", "r²SCAN puts the magnetic metals Cr, Fe and Co too low in energy beside many of their compounds, so one that has been made can seem unstable, most of all where that element is among its competing phases."], "caution": "The crystal's structure or ground state is in some doubt; see the notes after the results.", "structure": {"cell": {"a": 5.55}, "sites": [["Fe", "8c", 0.25, 0.25, 0.25], ["Al", "4a", 0, 0, 0], ["Si", "4b", 0.5, 0.5, 0.5]], "relaxed_in": "r²SCAN", "starting_structure": "a calculated one from the Alexandria database"}, "values": {"log_moment_slope_with_log_volume": 1.42, "hydrostatic_bulk_modulus_GPa": 240}, "ground_state": {"method": "r²SCAN", "program": "dft", "energy_above_hull_meV_per_atom": 33, "magnetic_order": "ferromagnetic", "kind_of_order_is_decided_in_this_method": false}, "notes_on_the_results": {"notes": ["With 2% less and more volume (steps of 0.02 in ln V), and the shape and atoms relaxed, in the same magnetic order, the pressure changes by +5.00 and −4.59 GPa, which is a bulk modulus of 240 GPa.", "The integral of the spin density's size, which is 0.11 μB per atom, changes by −2.97% when squeezed and by +2.73% when stretched, so d ln m/d ln V is 1.42. The net moment changes by −0.008 and +0.007 μB per formula unit.", "The remaining notes are on the crystal's structure and ground state.", "The magnetic order is undecided, since the lowest states are too close to rank with confidence. DFT often gives a metal weak moments that the real one lacks, so this one's may not be real."]}, "run_times": {"this_property": ["r²SCAN relaxation in a fixed cell, 3 runs (4 atoms, 17×17×17 k-mesh, spin-polarised, 1 step): 6 to 9 s each on 16 vCPUs (AMD EPYC), summing to 22 s."]}}